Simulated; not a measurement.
{"formula": "SrMg3(P2O7)2", "space_group": "P2_1/c", "property": "refractive index and optical absorption", "method": {"name": "r²SCAN by independent particles, moved to HSE06's gap, without excitons, local fields, phonons or spin–orbit coupling", "program": "dft", "known_error": "In our tests on 54 crystals with direct gaps over 1.2 eV, it missed the refractive index measured below the gap by 3% on average, while Abbe numbers were about a quarter too high, and absorption near the edge was often only half the measured."}, "notes": ["The onsets share the error of HSE06's gap. In our tests on 19 crystals other than halides to which it gave over 6 eV, HSE06 missed the measured gap, mostly an edge of absorption, by 0.65 eV on average, and was usually too narrow.", "The remaining notes are on the crystal's structure and ground state.", "The gap in r²SCAN is typically 20 to 30% too narrow, by our tests."], "values": {"refractive_index_at_long_wavelengths": 1.61, "electronic_permittivity": 2.59, "refractive_index_at_589_nm": 1.62, "refractive_index_at_589_nm_by_polarisation": {"at 37° from a": 1.61, "along b": 1.62, "at 15° from c": 1.63}, "birefringence_at_long_wavelengths": 0.013, "birefringence_at_589_nm": 0.013, "abbe_number": 87, "onset_of_direct_absorption_at_1_per_μm_eV": 8.18, "onset_above_band_gap_eV": 0.88, "onset_of_direct_absorption_at_10_per_μm_eV": 9.16, "direct_absorption_at_589_nm_per_μm": 0, "efficiency_of_an_ideal_solar_cell_0.5_μm_thick_by_direct_absorption_percent": 0.0}, "structure": {"cell": {"a": 7.48, "b": 7.68, "c": 9.501, "beta": 112.17}, "sites": [["Sr", "2a", 0, 0, 0], ["Mg", "2b", 0.5, 0, 0], ["Mg", "4e", 0.3157, 0.124, 0.4719], ["P", "4e", 0.1046, 0.0586, 0.7015], ["P", "4e", 0.3873, 0.7048, 0.194], ["O", "4e", 0.0981, 0.5203, 0.8074], ["O", "4e", 0.1271, 0.1794, 0.5841], ["O", "4e", 0.1799, 0.6302, 0.1771], ["O", "4e", 0.2337, 0.1174, 0.8641], ["O", "4e", 0.3442, 0.6231, 0.6111], ["O", "4e", 0.4712, 0.5771, 0.1129], ["O", "4e", 0.4964, 0.711, 0.3648]], "relaxed_in": "r²SCAN", "starting_structure": "a guess, made by putting other elements into another crystal's structure, and relaxing or resizing it with learned potentials"}, "ground_state": {"method": "r²SCAN", "program": "dft", "energy_above_hull_meV_per_atom": 0, "magnetic_order": "none"}, "notes_on_the_results": {"notes": ["Every transition is moved up by 1.16 eV, which makes the least direct gap 7.31 eV, as in HSE06. That is also its band gap.", "The transition across r²SCAN's least direct gap, at Γ, is weak: its Kane energy 2|p|²/m is 0.03 eV, as a mean over polarisations. The first transition at that point whose mean Kane energy is 1 eV or more lies 0.87 eV higher.", "Direct absorption that is under 1 per μm, but can still matter in a thick piece, begins at the least direct gap of 7.31 eV.", "Some polarisation reaches 1 per μm at 8.05 eV, and at 8.49 eV all of them do, a spread of 0.44 eV. The first polarisation lies along b and the last at 8° from a, 90° apart.", "Up to 14 eV, the mean ε₂, smoothed by 0.1 eV, has a peak of 3.6 at 11.7 eV."]}, "run_times": {"this_property": ["HSE06 single point with band energies (44 atoms, 12 k-points, bands at 6 k-points): 39 s on 16 vCPUs (AMD EPYC).", "r²SCAN single point with independent-particle optics (44 atoms, 36 k-points, 277 bands, k·p interpolation between the k-points): 57 s on 16 vCPUs (AMD EPYC).", "r²SCAN single point with independent-particle optics (44 atoms, 36 k-points, 1 k-point for the optics, 92 empty bands): 23 s on 16 vCPUs (AMD EPYC).", "Together these used 32 vCPU-minutes."]}}